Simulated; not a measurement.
{"formula": "CaAlSiN3", "space_group": "Cc", "property": "relaxed structure and ground state", "method": {"name": "r²SCAN+D3", "program": "dft", "in_general": "The crystal is relaxed with density functional theory in a plane-wave PAW code, using r²SCAN+D3, with spin. That is r²SCAN, a meta-GGA functional, with the D3(BJ) correction for dispersion forces. DFT starts from a learned potential's guess (PET-MAD or PET-OMat) where that lies near the starting structure, and from the starting structure too where the guess goes far. A few collinear magnetic orders are tried wherever a moment survives, and the relaxation keeps the starting symmetry unless such an order lowers it. All this is at 0 K, for perfectly ordered crystals, without zero-point energy, spin–orbit coupling or a Hubbard U. D3 adds an attraction between pairs of atoms, whose strength goes by their elements and their numbers of neighbours. It is used with Becke–Johnson damping and without its three-body term. D4 has one, but its pair terms differ too, since they depend on charges and have other fitted numbers. In the binding between layers, chains or molecules, that difference outweighed the triples in about half of 38 crystals that we compared. For some elements the pairs' strength can change abruptly with the number of neighbours, which put steps of up to 75 meV per atom in the energies of their measured crystals as we scaled the cells. Such steps turned up with Cr, Mn, Fe, Co, Ni, Ge, Mo, Tc, Ru, Pd, In, Sn, W, Re, Tl and Pb, though seldom with some of them.", "caveats": ["Al and Si are usually mixed on one site. Here they are ordered, in Cc."]}, "structure": {"cell": {"a": 9.817, "b": 5.629, "c": 5.023, "beta": 90.14}, "sites": [["Ca", "4a", 0, 0.1869, 0], ["Al", "4a", 0.1764, 0.3405, 0.468], ["Si", "4a", 0.3279, 0.1572, 0.9728], ["N", "4a", -0.005, 0.2527, 0.5079], ["N", "4a", 0.2162, 0.3605, 0.1049], ["N", "4a", 0.2922, 0.1158, 0.6307]], "relaxed_in": "r²SCAN+D3", "starting_structure": "a guess, made by putting its elements into the structure of NaSi2N3 from the Materials Project", "before_relaxation": {"space_group": "Cc", "cell": {"a": 9.791, "b": 5.683, "c": 5.047, "beta": 90}, "sites": [["Ca", "4a", 0, 0.1641, 0], ["Al", "4a", 0.1707, 0.3461, 0.4715], ["Si", "4a", 0.3293, 0.1539, 0.9715], ["N", "4a", 0, 0.2733, 0.5141], ["N", "4a", 0.2191, 0.3747, 0.124], ["N", "4a", 0.2809, 0.1253, 0.624]]}}, "values": {"volume_Å3_per_atom": 11.56, "density_g_per_cm3": 3.28, "formation_energy_eV_per_atom": -1.591, "band_gap_eV": 3.83, "least_direct_gap_eV": 3.85, "magnetic_order": "none"}, "notes_on_the_results": {"notes": ["Relaxed CaAlSiN₃: space group Cc, 12 atoms in the primitive cell, 11.56 Å³ per atom, 3.28 g/cm³", "Neighbours: Ca has 6 N (5 at 2.39 to 2.58 and 1 at 3.16 Å), 1 Al at 3.04 Å and 4 Si at 3.05 to 3.26 Å [4 more N at 3.38 to 3.44 Å]. Al has 4 N (2 at 1.86, 1 at 1.87 and 1 at 1.89 Å) [AlN₄ tetrahedron, angles 105 to 114°]. Si has 4 N at 1.72 to 1.77 Å [SiN₄ tetrahedron, angles 106 to 114°]. N1 has 1 Si at 1.73 Å, 1 Al at 1.86 Å (Si–N–Al 145°) and 4 Ca (3 at 2.48 to 2.58 and 1 at 3.16 Å). N2 has 1 Si at 1.72 Å, 2 Al at 1.86 and 1.87 Å and 1 Ca at 2.39 Å. N3 has 2 Si at 1.76 and 1.77 Å, 1 Al at 1.89 Å and 1 Ca at 2.41 Å. The shortest Si–Si distance is 3.07 Å, Al–Si 3.08 Å, Al–Al 3.09 Å and Ca–Ca 3.28 Å.", "Formation energy: −1.591 eV per atom, from fcc Ca (space group Fm-3m), fcc Al (space group Fm-3m), Si (space group Fd-3m) and N₂ molecules.", "Magnetism: no moments survive from a start with parallel spins.", "Band gap (r²SCAN+D3): 3.83 eV, indirect, from a point near k = (0, 0, 0.17) to Γ. At their nearest, the two edges' k-points lie 0.21 Å⁻¹ apart. The least direct gap is 3.85 eV, at Γ. Here k is in the reciprocal axes of the conventional cell."]}, "run_times": {"this_calculation": ["The learned potential PET-MAD, first guess at the structure, which DFT may not use (12 atoms): 11 s on 4 vCPUs (AMD EPYC).", "r²SCAN+D3 single point, 2 runs (12 atoms): 9 s (72 k-points, spin-polarised) and 11 s (300 k-points) on 4 vCPUs (AMD EPYC).", "r²SCAN+D3 relaxation (12 atoms, 72 k-points, 6 steps): 12 s on 4 vCPUs (AMD EPYC).", "r²SCAN+D3 single point with band energies (12 atoms, 72 k-points, bands at 122 k-points): 9 s on 16 vCPUs (AMD EPYC).", "r²SCAN+D3 single point with band energies (12 atoms, 72 k-points, bands at 15 k-points): 7 s on 4 vCPUs (AMD EPYC).", "s-dftd3, D3 dispersion energies at several volumes (12 atoms): 1 s on 4 vCPUs (AMD EPYC).", "Together these used 5.8 vCPU-minutes."]}}